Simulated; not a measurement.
{"material": "amorphous In₉₅Ge₅ oxide", "nominal_atomic_percent": {"Ge": 1.98, "In": 37.62, "O": 60.4}, "how_its_cells_were_made": "The learned potential PET-MAD-S 1.6 cooled 6 melts of about 101 atoms (starting temperature 3100 to 3400 K) at 68 to 230 K/ps, with its pressure corrected to DFT's, to 45% of their starting temperature, and then to 300 K in a few ps. VASP, in r²SCAN+rVV10 without spin, then relaxed each glass's atoms and volume at 0 K. Springs kept the hot anions from pairing. So fast a quench leaves more disorder than a real glass has, and the composition may really crystallise or unmix.", "remarks": ["Some of these results are doubtful; see the notes after them."], "cell": "Number 5 of 5. One cell's values scatter about the glass's.", "atoms_in_the_cell": {"Ge": 2, "In": 38, "O": 61}, "structure": {"method": "A learned potential's quench, last relaxed in r²SCAN+rVV10 by our DFT code.", "cubic_cell_side_angstrom": 11.063, "positions_angstrom": {"Ge": [[10.26, 10.06, 7.94], [3.67, 10.9, 5.11]], "In": [[2.53, 0.7, 2.0], [8.1, 1.84, 1.38], [11.05, 2.81, 2.39], [8.77, 4.31, 10.34], [2.45, 2.93, 5.42], [1.8, 8.66, 6.5], [3.06, 8.29, 3.23], [8.93, 6.03, 7.2], [10.8, 9.95, 2.26], [4.25, 9.21, 8.19], [2.01, 0.61, 8.61], [5.05, 1.79, 7.13], [0.39, 4.64, 7.96], [3.39, 5.81, 5.93], [7.26, 10.24, 8.94], [9.19, 3.57, 4.81], [2.28, 3.31, 10.7], [0.46, 5.9, 4.48], [6.26, 4.75, 4.4], [5.27, 1.93, 3.49], [5.39, 4.26, 10.73], [3.27, 4.72, 2.41], [6.36, 7.11, 9.53], [8.64, 1.99, 7.85], [2.8, 9.02, 0.06], [5.82, 6.93, 1.95], [6.2, 8.36, 5.83], [2.97, 6.32, 9.51], [10.55, 7.51, 10.28], [0.14, 0.64, 5.41], [5.62, 10.15, 2.05], [9.24, 8.79, 5.09], [7.97, 0.69, 4.46], [6.12, 4.67, 7.39], [10.44, 0.91, 10.66], [4.9, 0.82, 10.53], [8.18, 9.32, 0.61], [9.23, 6.43, 2.26]], "O": [[2.91, 7.13, 7.5], [4.31, 8.0, 9.9], [9.69, 3.65, 8.55], [1.9, 10.43, 5.22], [6.99, 2.69, 4.49], [10.45, 4.98, 6.02], [8.09, 7.48, 6.09], [1.55, 7.5, 10.63], [1.49, 4.86, 9.66], [7.12, 3.15, 0.06], [5.44, 6.32, 5.8], [4.16, 2.65, 9.96], [3.19, 1.42, 4.02], [8.08, 8.41, 9.85], [2.24, 9.68, 8.3], [4.65, 3.74, 5.96], [4.14, 10.05, 3.59], [2.28, 4.76, 4.24], [6.66, 2.69, 7.97], [7.36, 9.78, 4.81], [9.99, 8.34, 1.19], [9.23, 1.7, 5.9], [4.18, 6.51, 3.2], [6.41, 10.52, 11.02], [7.77, 4.66, 5.99], [2.0, 7.37, 4.85], [2.94, 11.04, 10.65], [6.86, 0.68, 2.65], [0.53, 0.8, 1.64], [10.78, 8.93, 6.66], [1.0, 1.91, 9.8], [9.21, 11.04, 1.1], [5.28, 0.1, 8.52], [1.81, 9.54, 2.05], [9.86, 2.8, 0.51], [0.57, 2.44, 4.56], [7.36, 5.92, 3.05], [2.02, 3.05, 1.72], [4.9, 5.4, 8.94], [10.02, 10.52, 4.14], [10.28, 7.48, 3.79], [4.52, 0.99, 1.59], [4.16, 9.33, 6.06], [10.54, 6.54, 8.42], [5.26, 0.69, 5.37], [2.12, 4.36, 6.89], [6.41, 6.03, 0.24], [10.63, 9.78, 9.63], [8.63, 10.35, 7.35], [10.32, 4.72, 3.16], [3.01, 1.33, 6.88], [9.58, 5.89, 0.27], [6.2, 8.56, 7.94], [7.06, 8.61, 2.17], [0.1, 0.48, 7.52], [9.2, 2.14, 3.18], [7.6, 5.53, 8.76], [4.33, 8.55, 1.46], [3.55, 5.04, 0.38], [5.11, 3.88, 2.81], [8.61, 0.85, 9.55]]}}, "density": {"method": "The volume that VASP's r²SCAN+rVV10 gave after the learned potential's quench.", "known_error": "It was 4% from the measured density (root mean square) in 45 oxide glasses and dense films.", "g_per_cm3": 6.73}, "thermal_conductivity": {"method": "Calculated by the harmonic theory of Allen and Feldman, in r²SCAN+rVV10 without spin, by our plane-wave PAW DFT code. That relaxed the cell's atoms again at its volume, to 0.003 eV/Å, and found its force constants by perturbation theory, at 500 eV and Γ. They were interpolated to 4×4×4 wavevectors, with the long-ranged forces of the Born charges. A mode's diffusivity sums its couplings to the others by the heat flux, and we gave that sum's delta function a Gaussian's standard deviation of 0.97 meV, which is four spacings of the lower half of the modes. The modes have Bose–Einstein statistics, and the structure is frozen at every temperature. Anharmonicity, the long free paths of sound waves, any electrons' heat and a film's interfaces are left out.", "known_error": "It usually reads low, and it failed its check on films. For about 55 bulk oxide glasses at room temperature, it gave a median 0.8 of the measured value, and 0.65 to 1.1 for eight in ten. About a quarter of those were measured as diffusivities, which we multiplied by our own heat capacities. For 19 oxide and nitride films the median was 0.8 too, but that range was 0.5 to 1.6, and it predicted the changes between one laboratory's films no better than assuming none. In–Zn and In–Ga–Zn oxides read 0.45 to 0.75, and no oxide of Hf or Zr could be checked. Other temperatures are nearly unchecked, and the cold values can be much lower still, as Si₃N₄'s was at 100 K.", "at_300_k_w_per_m_k": 0.765, "along_x_y_and_z_at_300_k_w_per_m_k": [0.796, 0.788, 0.711], "by_temperature_w_per_m_k": {"100 K": 0.439, "150 K": 0.569, "200 K": 0.66, "250 K": 0.722, "300 K": 0.765, "400 K": 0.816, "500 K": 0.844, "600 K": 0.86}}, "dielectric_response": {"method": "Perturbation theory in r²SCAN+rVV10 by our DFT code, on a shifted 2×2×2 mesh, with the ions' part from the harmonic modes at Γ. One soft mode can dominate that part in a cell.", "known_error": "These weren't themselves checked against measurements. In 356 oxide cells both constants were a median 2% above those of a method in VASP, whose static constant erred by about 25% against measured oxides. That one was 1.6 to 1.8 times too high for five of nine films with much La or Zr, and only 0.4 to 0.6 of the four highest measured constants, those of Nb₂O₅, SrTa₂O₆, LaLuO₃ and a bismuth borate.", "electronic_dielectric_constant": 4.5, "static_dielectric_constant": 17.2, "mean_born_charges_e": {"Ge": 3.49, "In": 3.25, "O": -2.14}}, "notes_on_the_results": {"remarks": ["3 of the 6 melts showed Bragg peaks at first, and ended amorphous only when cooled again, faster.", "1 of the 6 melts ended with crystallites or stacked layers, and is left out."]}, "run_times": ["r²SCAN+rVV10 relaxation, perturbation theory with a field and Allen–Feldman sums in our DFT code (101 atoms): 695 s on 16 vCPUs (AMD EPYC)."]}